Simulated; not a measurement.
{"formula": "Ti2Pd3Au3", "space_group": "R32", "property": "relaxed structure and formation energy", "method": {"name": "r²SCAN", "program": "our DFT code", "known_error": "On alloys and other crystals with few anions or none in our tests, it missed measured formation enthalpies by 0.05 eV per atom and volumes by 1.5% on average. Its competing phases and elements may have used any of our builds. Put on one zero, their energies agreed within 0.13 meV per atom in nine of ten, but about one magnetic run in fifty ended in another state."}, "notes": ["A learned potential took the relaxation's first steps, and DFT finished it. No distortion of lower symmetry was looked for, except any that an order of spins or orbitals brings, so the crystal may be unstable against one.", "The values with spin–orbit coupling rest on a further run, with no atom moved. All the others leave it out. In our tests on six compounds, our DFT code and VASP differed by 0.01 eV per atom on average in the coupling's effect on the formation energy.", "The hull is built from a list of measured and predicted phases of these elements, in the same method. Most of those were relaxed by a learned potential and then loosely by DFT, which in a few left the potential's cell as it was.", "In our tests the cohesive energies of 22 transition metals missed by 0.4 eV per atom on average, and a compound carries its elements' errors in proportion.", "The states at the Fermi level are averaged over about 0.1 eV.", "The formation energy is relative to ω-Ti (lower in r²SCAN than its usual form), fcc Pd (ferromagnetic in r²SCAN, unlike the real metal; the moments lower that metal by about 10 meV per Pd atom) and fcc Au.", "Our list of phases has no other structure of this formula, so none was compared."], "values": {"formation_energy_eV_per_atom": -0.46, "energy_above_hull_meV_per_atom": 71, "cohesive_energy_eV_per_atom": 4.45, "band_gap_eV": 0.0, "states_at_fermi_level_per_eV_per_atom": 0.41, "unenhanced_sommerfeld_coefficient_mJ_per_K2_per_mol_of_atoms": 0.96, "density_g_per_cm3": 12.91, "volume_Å3_per_atom": 16.18, "magnetic_order": "none", "formation_energy_with_spin_orbit_eV_per_atom": -0.474, "band_gap_with_spin_orbit_eV": 0.0, "states_at_fermi_level_with_spin_orbit_per_eV_per_atom": 0.41, "dimensions_of_bonding": 3, "is_polar": false, "nearest_neighbours_Å": {"Pd–Au": 2.53, "Ti–Pd": 2.8}, "neighbours": {"Ti": "6 Pd (3 at 2.80 and 3 at 2.84 Å) and 6 Au (3 at 2.81 and 3 at 2.86 Å) [icosahedron]", "Pd": "6 Au (2 at 2.53, 2 at 3.07 and 2 at 3.11 Å), 4 Ti (2 at 2.80 and 2 at 2.84 Å) and 4 Pd (2 at 3.08 and 2 at 3.10 Å)", "Au": "6 Pd (2 at 2.53, 2 at 3.07 and 2 at 3.11 Å), 4 Ti (2 at 2.81 and 2 at 2.86 Å) and 4 Au (2 at 3.08 and 2 at 3.14 Å)"}, "lowest_mixture_of_other_formulas": [{"formula": "TiPd2Au2", "space_group": "C2/m", "share_of_atoms": 0.625, "formation_energy_eV_per_atom": -0.472, "structure_is_by_analogy": true}, {"formula": "TiPdAu", "space_group": "I4mm", "share_of_atoms": 0.375, "formation_energy_eV_per_atom": -0.63, "structure_is_from": "Alexandria"}], "energy_above_that_mixture_meV_per_atom": 71}, "structure": {"cell": {"a": 7.158, "c": 8.751}, "sites": [["Ti", "6c", 0, 0, 0.2475], ["Pd", "9d", 0.2488, 0, 0], ["Au", "9e", 0.7464, 0, 0.5]], "relaxed_in": "r²SCAN", "before_relaxation": {"source": "a calculated one from the Alexandria database", "space_group": "R32", "cell": {"a": 7.213, "c": 8.844}, "sites": [["Ti", "6c", 0, 0, 0.2464], ["Pd", "9d", 0.248, 0, 0], ["Au", "9e", 0.7475, 0, 0.5]]}}, "notes_on_the_results": {"notes": ["No lower state came from starting with parallel or opposed spins."]}, "run_times": {"relaxation_and_ground_state": ["The learned potential PET-MAD, first guess at the structure, which DFT may not use (8 atoms): 19 s on 4 vCPUs (AMD EPYC).", "Our DFT code, r²SCAN single point, 9 runs: from 8 s (8 atoms, 256 k-points, light settings) to 41 s (16 atoms, 128 k-points, spin-polarised, light settings) on 4 vCPUs, summing to 3.3 min.", "Our DFT code, r²SCAN single point, 2 runs (16 atoms, 128 k-points, spin-polarised, light settings): 20 to 22 s each on 16 vCPUs (AMD EPYC).", "Our DFT code, r²SCAN relaxation (8 atoms, 320 k-points, 6 steps): 23 s on 4 vCPUs (AMD EPYC).", "Our DFT code, r²SCAN single point with band energies (8 atoms, 500 k-points, bands at 182 k-points): 11 s on 16 vCPUs (AMD EPYC).", "Our DFT code, r²SCAN single point with density of states (8 atoms, 128 k-points, 1,024-point k-mesh for the density of states): 20 s on 4 vCPUs (AMD EPYC).", "Our DFT code, r²SCAN+SOC single point with density of states (8 atoms, 128 k-points, 1,024-point k-mesh for the density of states): 18 s on 16 vCPUs (AMD EPYC).", "Together these used 36 vCPU-minutes."]}}